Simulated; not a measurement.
{"formula": "CdSiSb2", "space_group": "I-42d", "property": "Mössbauer parameters", "of": {"nucleus": "121Sb"}, "method": {"name": "r²SCAN+rVV10", "program": "dft", "known_error": "In our tests its isomer shifts missed 16 measured ones by 0.5 mm/s on average, and its quadrupole couplings missed 83 measured ones of various elements, three of them Sb's, by 10% in the median."}, "notes": ["The parameters are for atoms at rest. Velocities are for the γ ray of 37.13 keV. The coupling is eQVzz, for the ground level's tabulated quadrupole moment Q of −543 mb (Stone, IAEA, INDC(NDS)-0833, 2021).", "The isomer shift is against InSb, from the density at the nucleus by a straight line that is fitted to the measured shifts of 16 sites. In our tests that line put InSb itself at +0.47 mm/s, and not at zero. How well it ranks similar crystals hasn't been tested.", "Spin–orbit coupling is left out, which can move the gradients at and beside Sb. In our tests it moved some heavy elements' by next to nothing, and Bi's in Bi₂Se₃ by over half.", "The remaining notes are on the crystal's structure and ground state.", "Without spin–orbit coupling, a narrow gap in r²SCAN+rVV10 of a compound of Sb, Te, Hg or Tl can be too wide as well as too narrow.", "With spin–orbit coupling a gap in r²SCAN+rVV10 is usually too narrow, so it needn't be nearer the real one than the gap without."], "values": {"sites": {"Sb": {"isomer_shift_mm_per_s": 0.42, "quadrupole_coupling_mm_per_s": 10.34, "Vzz_1e21_V_per_m2": -23.6, "asymmetry": 0.73, "Vzz_axis": "at 86° to its shortest bond (to Si)"}}}, "structure": {"cell": {"a": 6.318, "c": 11.984}, "sites": [["Cd", "4a", 0, 0, 0], ["Si", "4b", 0, 0, 0.5], ["Sb", "8d", 0.2788, 0.25, 0.125]], "relaxed_in": "r²SCAN+rVV10", "starting_structure": "a calculated one from the Alexandria database"}, "ground_state": {"method": "r²SCAN+rVV10", "program": "dft", "energy_above_hull_meV_per_atom": 79, "magnetic_order": "none"}, "notes_on_the_results": {"notes": ["By Löwdin's projections, Sb's valence shell holds 1.66 s and 3.79 p electrons, of which the p orbital along the axis of Vzz holds 1.56 electrons, and the two across it 1.12 each on average. These counts move charge from anions to cations, so they compare only between sites with like neighbours, and to about 0.03 electron. In our tests such counts followed large changes of a gradient, but not always those of about 10%. In a few test crystals an s electron was worth about −19 mm/s of shift, and a p electron +1."]}, "run_times": {"this_property": ["r²SCAN+rVV10 single point with electric field gradients (8 atoms, 200 k-points): 23 s on 4 vCPUs (AMD EPYC).", "r²SCAN+rVV10 single point (8 atoms, 200 k-points): 30 s on 4 vCPUs (AMD EPYC).", "Together these used 3.5 vCPU-minutes."]}}